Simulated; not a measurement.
{"formula": "Li2B2Se5", "space_group": "C2/c", "property": "orbital make-up of the electronic states", "method": {"name": "r²SCAN, with Löwdin's projections of the states", "program": "our DFT code", "known_error": "In our tests on 61 crystals, our DFT code and VASP agreed within 0.05 eV on a centre and 1 point on a share nine times in ten, but another choice of orbitals often changes a share by 10 to 60% of itself, and typically moves a centre by 0.1 eV, or by 0.3 for an early metal's d and 0.7 for a metal's p."}, "notes": ["Our DFT code projects the states on free atoms' orbitals, made orthogonal by Löwdin's method, and our own script averages over energy, so counts and shares are approximate.", "A shell's centre is the mean energy of the middle 80% of its filled states, over all its element's atoms, and its marks are the means around their 10% and 90% points. Its count includes its share of the bonds, so a formally empty shell has one too.", "Energies are from the valence-band top, and states are counted down to −17 eV. A shell may have gaps between its marks, so its centre is a mean and needn't be a level. Weight in a distant band can pull a mark far out, and the centre too.", "The shares of the highest filled and the lowest empty state are means over any states that are degenerate with them. Those within 0.3 eV can differ, since a flatter band nearby can outweigh that state.", "The rest of the states lies in shells that aren't named, such as most elements' outer s, or in no orbital, as between the atoms. Most metals' empty p shells aren't projected on, so their neighbours' counts and shares take in part of that weight.", "These states are calculated without spin–orbit coupling, which would split Se 4p.", "The remaining notes are on the crystal's structure and ground state.", "The gap in r²SCAN is typically 20 to 30% too narrow, by our tests."], "structure": {"cell": {"a": 10.71, "b": 5.333, "c": 12.472, "beta": 109.99}, "sites": [["Li", "8f", 0.1237, 0.0207, 0.4323], ["B", "8f", 0.141, 0.4475, 0.7077], ["Se", "4e", 0, 0.7543, 0.25], ["Se", "8f", 0.0655, 0.3384, 0.061], ["Se", "8f", 0.245, 0.3195, 0.3391]], "relaxed_in": "r²SCAN", "starting_structure": "a measured one from the Crystallography Open Database"}, "values": {"filled_shells": {"B 2p": {"electrons_per_atom": 2.4, "centre_eV": null, "lower_mark_eV": null, "upper_mark_eV": -2.0}, "Se 4p": {"electrons_per_atom": 4.4, "centre_eV": -2.8, "lower_mark_eV": -6.3, "upper_mark_eV": -0.5}}, "shares_within_0.3_eV_of_the_valence_band_top_percent": {"Se 4p": 95, "B 2p": 2, "the rest": 3}, "shares_within_0.3_eV_of_the_conduction_band_bottom_percent": {"Se 4p": 82, "B 2p": 3, "the rest": 15}, "shares_of_the_highest_filled_state_percent": {"Se 4p": 95, "B 2p": 2, "the rest": 2}, "shares_of_the_lowest_empty_state_percent": {"Se 4p": 80, "B 2p": 3, "the rest": 17}}, "ground_state": {"method": "r²SCAN", "program": "our DFT code", "energy_above_hull_meV_per_atom": 0, "magnetic_order": "none"}, "notes_on_the_results": {"notes": ["Part of B 2p lies far down, among the s bands, which pull its lower mark down to −13.3 eV, and can pull its centre too, which comes out at −5.82 eV, so neither is given as a value."]}, "run_times": {"this_property": ["Our DFT code, r²SCAN single point with density of states (18 atoms, 6×6×6 k-mesh, 12×12×12 k-mesh for the density of states): 96 s on 16 vCPUs (AMD EPYC)."]}}